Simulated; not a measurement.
{"formula": "BaCoGa2", "space_group": "Cmcm", "property": "altermagnetism and spin splitting", "method": {"name": "r²SCAN", "program": "dft", "known_error": "Its classing of a given order agreed with a second analysis for all 137 antiferromagnets in our tests, so it is as sure as the calculated order and structure."}, "notes": ["The remaining notes are on the crystal's structure and ground state.", "r²SCAN puts the magnetic metals Cr, Fe and Co too low in energy beside many of their compounds, so one that has been made can seem unstable, most of all where that element is among its competing phases."], "caution": "The crystal's structure or ground state is in some doubt; see the notes after the results.", "values": {"is_altermagnet": false, "largest_spin_moment_within_a_sphere_μB": 1.56}, "structure": {"cell": {"a": 4.071, "b": 12.274, "c": 7.264}, "sites": [["Ba", "4c", 0, 0.0441, 0.25], ["Co", "4c", 0, 0.7659, 0.25], ["Ga", "8f", 0, 0.3144, 0.0649]], "relaxed_in": "r²SCAN", "starting_structure": "a calculated one from the Alexandria database"}, "ground_state": {"method": "r²SCAN", "program": "dft", "energy_above_hull_meV_per_atom": 159, "magnetic_order": "antiferromagnetic"}, "notes_on_the_results": {"notes": ["In the calculated order, spins are parallel out to 4.07 Å, and opposed in all of the Co–Co pairs at 4.18 Å. The real crystal's pattern can be another.", "It isn't an altermagnet, since an inversion takes one spin's atoms to the other's, which makes the two spins' bands the same at every k-point. None of the orders that were searched is one.", "The remaining notes are on the crystal's structure and ground state.", "Only some starts reach its moments, and DFT often gives such a metal moments that the real one lacks, so this one's may not be real."]}}